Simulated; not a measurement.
{"formula": "SnS", "space_group": "Cmcm", "property": "surface energy and band edges", "of": {"face": "(1 3 1)", "termination": "Sn, with S at 0.19 Å beneath it as cut"}, "method": {"name": "r²SCAN+rVV10 on a slab, with HSE06 for the band edges that are marked so", "program": "dft", "known_error": "In our tests on ten faces, ionisation energies were on average 0.4 eV off in HSE06 and 0.8 in r²SCAN, and up to 1.1 and 1.7 too low (MgO), and seven faces' affinities 0.3 and 0.4 eV off on average, and up to 0.9 and 1.2; the surface energy is untested."}, "notes": ["Layers, chains or molecules can stay where the learned potential left them, with forces under the limit, so the outer atoms' moves are unsure.", "The cut breaks 9.7 Sn–S (2.89 Å) bonds per nm², for the two new faces together.", "The slab is bare and stoichiometric. A learned potential (PET-OMat) chose its cut and starting positions, from which r²SCAN+rVV10 relaxed it, with its middle held. A reconstruction may have been missed.", "The values leave out spin–orbit coupling.", "The remaining notes are on the crystal's structure and ground state.", "A real form can lie above another if it is made at high pressure or temperature. DFT can also misrank two forms, as r²SCAN puts rutile above anatase, and hcp Co above bcc."], "caution": "Some of these results are doubtful; see the notes after them.", "structure": {"cell": {"a": 4.062, "b": 11.565, "c": 4.063}, "sites": [["Sn", "4c", 0, 0.1251, 0.25], ["S", "4c", 0, 0.3476, 0.25]], "relaxed_in": "r²SCAN+rVV10", "starting_structure": "a calculated one from the Materials Project", "slab": {"atoms": 40, "thickness_A": 23.0, "surface_cell": {"a": 5.75, "b": 7.35, "gamma": 101.3}}}, "values": {"surface_energy_J_per_m2": 0.36, "ionisation_energy_eV": 4.46, "electron_affinity_eV": 4.16, "ionisation_energy_hse06_eV": 4.54, "electron_affinity_hse06_eV": 3.97, "gap_at_face_eV": 0.3, "tensile_surface_stress_averaged_over_directions_N_per_m": -0.6, "outer_atoms_move_out_from_slab_middle_A": {"Sn": -0.14}}, "measured": ["Measured on SnS (Pnma): electron affinity 3.65 eV (single crystal, 300 K, XPS and IPES).", "Measured on SnS (Pnma): ionisation energy 4.71 eV (single crystal, 300 K, XPS)."], "ground_state": {"method": "r²SCAN+rVV10", "program": "dft", "energy_above_hull_meV_per_atom": 23, "magnetic_order": "none"}, "notes_on_the_results": {"notes": ["The surface stress isn't converged with thickness: a thinner slab gives -0.3 N/m.", "The remaining notes are on the crystal's structure and ground state.", "The crystal lies 23 meV per atom above another structure of this formula, a measured one (COD 8104281) in space group Pnma.", "In r²SCAN+rVV10, a gap as narrow as this crystal's is often half the real one, or less."]}, "run_times": {"this_property": ["The learned potential PET-OMat, first guess at the structure, which DFT may not use (4 atoms): 9 s on 4 vCPUs (Intel Xeon).", "The learned potential PET-OMat, screening and relaxations of candidate slabs, 3 runs (at most 128 atoms): from 33 s (1 face) to 73 s (13 faces) on 16 vCPUs (AMD EPYC), summing to 2.4 min.", "r²SCAN+rVV10 relaxation in a fixed cell, 6 runs (cell with vacuum): from 6 s (16 atoms, 36 k-points, 2 steps) to 50 s (32 atoms, 16 k-points, 8 steps) on 16 vCPUs (AMD EPYC), summing to 2.3 min.", "r²SCAN+rVV10 single point, 6 runs: from 7 s (4 atoms, 294 k-points) to 20 s (16 atoms, 49 k-points, cell with vacuum) on 4 vCPUs (AMD EPYC), summing to 67 s.", "r²SCAN+rVV10 single point, 6 runs (cell with vacuum): from 7 s (24 atoms, 9 k-points) to 26 s (40 atoms, 20 k-points) on 16 vCPUs, summing to 89 s.", "r²SCAN+rVV10 single point with band energies, 3 runs (cell with vacuum): from 11 s (16 atoms, 49 k-points, bands at 39 k-points) to 47 s (40 atoms, 20 k-points, bands at 29 k-points) on 16 vCPUs (AMD EPYC), summing to 97 s.", "r²SCAN+rVV10 single point with band energies (4 atoms, 300 k-points, bands at 1 k-point): 5 s on 4 vCPUs (AMD EPYC).", "HSE06 single point with band energies (4 atoms, 300 k-points, bands at 5 k-points): 15 s on 16 vCPUs (AMD EPYC).", "HSE06 single point, 3 runs (cell with vacuum): from 50 s (12 atoms, 16 k-points) to 5.5 min (24 atoms, 9 k-points) on 16 vCPUs (AMD EPYC), summing to 12 min.", "Together these used 5.4 vCPU-hours.", "These runs were for 3 cuts of its faces together."]}}